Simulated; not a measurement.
{"title": "La dissolved in AuAl₂", "series": ["Guests in AuAl₂, on the Al site", "Guests in AuAl₂, on the Au site", "La in intermetallic compounds, on a host atom's site"], "method": "Plane-wave PAW DFT in our DFT code, in a neutral periodic cell of the ideal crystal, of fixed size, at 0 K, with no zero-point energy or spin–orbit coupling. The learned potential PET-MAD-S 1.6 proposed starting structures, and gives none of the values. r²SCAN relaxed them with quicker settings: a 2×2×2 k-mesh, a smearing of 0.2 eV, coarser grids, larger cores for a host's late metals, and plane waves that fade out around 390 eV. r²SCAN's energies are single points at those structures, on a 6×6×6 mesh (interpolated from a coarser one) with that cutoff at 450 eV and a search for lower electronic and magnetic states, and are extrapolated from a smearing of 0.1 eV to none. PBEsol, RPBE and optB86b-vdW gave single points on the coarse mesh, with spin only where r²SCAN has moments and with those structures stretched to each one's own lattice, and take r²SCAN's correction for the mesh.", "definitions": "A solution energy is that of putting one guest atom in the crystal, and is positive where that costs energy. The guest comes from double hexagonal close-packed La. A removed host atom goes to a reservoir at either of two limits. Each is where the host meets that pure element (face-centred cubic Au; face-centred cubic Al) or, if that comes first, where the other element's vacancies cost nothing. Each method has its own limits, which are named as in r²SCAN. These are outer bounds, which ignore antisites, the host's other compounds and any that the guest would form. A relaxation volume is by how much the defect would swell a free crystal, from the cell's pressure. The strain energy is roughly what that swelling would take off the solution energy, and hasn't been taken off. A route's highest saddle includes the making of any vacancy, and so is its activation energy in equilibrium, along its easiest direction. Routes and sites that aren't listed aren't compared, and may be lower.", "known_errors": "These solution energies haven't been checked against measurements. In compounds, activation energies were on average 51% off the measured ones, and 9 of 10 were too high. That misses our mark for the values. In tests, a final mesh 1.6 times as dense moved 9 solution energies by 0.03 eV on average (0.9% of their size, and 0.06 eV at most). Cells of twice the size moved 15 solution energies by 0.05 eV on average (1.4% of their size, and 0.19 eV at most). VASP in our DFT code's place moved 9 solution energies by 0.01 eV on average (0.3% of their size, and 0.03 eV at most).", "doubts": ["Some of these results are doubtful; see the notes after them."], "host": {"name": "AuAl₂", "structure": "fluorite", "space_group": "Fm-3m (225)", "r²SCAN lattice constants, Å": [6.012, 6.012, 6.012], "r²SCAN bulk modulus, GPa": 118, "supercell": "96 sites, at least 12.02 Å from their images", "formation energy, eV per atom": {"r²SCAN": -0.48, "PBEsol": -0.45, "RPBE": -0.42, "optB86b-vdW": -0.44}, "r²SCAN mean Bader charges, e": {"Au": -3.81, "Al": 1.9}, "r²SCAN chemical potentials, in eV from the pure elements'": {"Au-rich": {"Au": 0.0, "Al": -0.73}, "Al-rich": {"Au": -1.45, "Al": 0.0}}}, "sites": {"on the Au site": {"solution energy, eV": {"against pure Au": {"r²SCAN": 3.73, "PBEsol": 3.56, "RPBE": 3.39, "optB86b-vdW": 3.56}, "Au-rich": {"r²SCAN": 3.73, "PBEsol": 3.56, "RPBE": 3.39, "optB86b-vdW": 3.56}, "Al-rich": {"r²SCAN": 2.28, "PBEsol": 2.2, "RPBE": 2.14, "optB86b-vdW": 2.24}}, "agreement": "r²SCAN, PBEsol, RPBE and optB86b-vdW put its value against pure Au from 3.39 to 3.73 eV, a spread of 9% of r²SCAN's value.", "in r²SCAN": {"guest's nearest atoms' distances, Å": {"Au": [3.01, 3.63, 3.63, 3.64, 3.64], "Al": [3.14, 3.14, 3.14, 3.14, 3.38, 3.39, 3.66, 3.67, 3.86, 3.86, 3.87, 3.87]}, "guest's Bader charge, e": 1.39, "guest's Bader volume, Å³": 23.8, "guest's moment, μB": 0.0, "relaxation volume, Å³": 10.8, "those distances in the perfect crystal, Å": {"Al": [2.6, 2.6, 2.6, 2.6, 2.6, 2.6, 2.6, 2.6]}, "guest's distance from the site, Å": 1.53, "largest move of a host atom, Å": 1.93, "strain energy of the fixed cell, eV": 0.02, "atoms around the guest (x y z from it, Å)": "Au -2.13 -0.01 -2.13; Al 2.71 1.54 -0.41; Al -0.41 1.54 2.71; Al 2.70 -1.55 -0.41; Al -0.41 -1.55 2.70; Al -1.53 -2.59 -1.53; Al -1.55 2.59 -1.55; Au 1.06 2.92 -1.89"}}, "on the Al site": {"solution energy, eV": {"against pure Al": {"r²SCAN": 1.81, "PBEsol": 1.78, "RPBE": 1.58, "optB86b-vdW": 1.7}, "Au-rich": {"r²SCAN": 1.09, "PBEsol": 1.1, "RPBE": 0.95, "optB86b-vdW": 1.04}, "Al-rich": {"r²SCAN": 1.81, "PBEsol": 1.78, "RPBE": 1.58, "optB86b-vdW": 1.7}}, "agreement": "r²SCAN, PBEsol, RPBE and optB86b-vdW put its value against pure Al from 1.58 to 1.81 eV, a spread of 13% of r²SCAN's value.", "in r²SCAN": {"guest's nearest atoms' distances, Å": {"Au": [2.83, 2.83, 2.83, 2.83], "Al": [3.17, 3.17, 3.17, 3.17, 3.17, 3.17]}, "guest's Bader charge, e": 1.39, "guest's Bader volume, Å³": 21.1, "guest's moment, μB": 0.0, "relaxation volume, Å³": 26.0, "those distances in the perfect crystal, Å": {"Au": [2.6, 2.6, 2.6, 2.6], "Al": [3.01, 3.01, 3.01, 3.01, 3.01, 3.01]}, "guest's distance from the site, Å": 0.01, "largest move of a host atom, Å": 0.23, "strain energy of the fixed cell, eV": 0.14, "atoms around the guest (x y z from it, Å)": "Au -1.63 -1.63 1.63; Au 1.64 -1.63 -1.64; Au -1.63 1.64 -1.64; Au 1.64 1.64 1.63; Al -3.17 0.00 -0.01; Al 0.01 0.00 3.17; Al 0.01 -3.17 -0.01; Al 0.01 3.17 -0.01; Al 3.17 0.00 -0.01; Al 0.01 0.00 -3.17"}}}, "compared": {"Au-rich": {"lowest of these sites": {"r²SCAN": "Al site", "PBEsol": "Al site", "RPBE": "Al site", "optB86b-vdW": "Al site"}, "each route's highest saddle over the guest on its lowest site, or in a pair with a vacancy where that lies lower, eV": {"by Al vacancies": {"r²SCAN": 1.45, "PBEsol": 1.25, "RPBE": 1.25, "optB86b-vdW": 1.26}}, "such a pair's depth under the lowest site, with its vacancy paid for and with no clusters, eV": {"on Al sites": {"r²SCAN": 0.68, "PBEsol": 0.55, "RPBE": 0.8, "optB86b-vdW": 0.72}}}, "Al-rich": {"lowest of these sites": {"r²SCAN": "Al site", "PBEsol": "Al site", "RPBE": "Al site", "optB86b-vdW": "Al site"}, "each route's highest saddle over the guest on its lowest site, or in a pair with a vacancy where that lies lower, eV": {"by Al vacancies": {"r²SCAN": 1.49, "PBEsol": 1.38, "RPBE": 1.25, "optB86b-vdW": 1.26}}, "such a pair's depth under the lowest site, with its vacancy paid for and with no clusters, eV": {"on Al sites": {"r²SCAN": -0.04, "PBEsol": -0.12, "RPBE": 0.17, "optB86b-vdW": 0.06}}}}, "notes_on_the_results": {"doubts": ["The route by Al vacancies has doubts, which its own record lists."]}, "run_times": ["r²SCAN relaxation of the perfect supercell, in our DFT code (96 atoms): 43 s on 16 vCPUs (AMD EPYC).", "r²SCAN single points at the full cutoff, on the fine mesh with a search for lower electronic states, and on the coarse mesh, in our DFT code, 3 runs (96 atoms): 25 to 32 s each on one H100.", "single points in PBEsol, RPBE, optB86b-vdW, in our DFT code, 3 runs (96 atoms): 9 to 12 s each on one H100.", "relaxations of a reference crystal or molecule in each functional, in our DFT code, 8 runs (1 to 4 atoms): 5 to 47 s each on 8 vCPUs (AMD EPYC, Intel Xeon).", "a search for single sites' forms with the learned potential PET-MAD-S 1.6, which only proposes structures, 2 runs (96 atoms): 80 to 158 s each on 4 vCPUs (AMD EPYC).", "r²SCAN relaxations of one site, in our DFT code, 2 runs (96 atoms): 45 to 169 s each on 8 vCPUs (AMD EPYC 9755)."]}